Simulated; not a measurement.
{"formula": "Hf3TiBi4", "space_group": "Pmmn", "property": "relaxed structure and formation energy", "method": {"name": "r²SCAN+rVV10", "program": "dft", "known_error": "On layered crystals in our tests, it missed measured formation enthalpies by 0.08 eV per atom and volumes by 1.9% on average. Its competing phases and elements may have used any of our builds. Put on one zero, their energies agreed within 0.13 meV per atom in nine of ten, but about one magnetic run in fifty ended in another state."}, "notes": ["The hull is built from a list of measured and predicted phases of these elements, in the same method. Most of those were relaxed by a learned potential and then loosely by DFT, which in a few left the potential's cell as it was.", "In our tests the cohesive energies of 22 transition metals missed by 0.4 eV per atom on average, and a compound carries its elements' errors in proportion.", "Without spin–orbit coupling, which lowers free atoms of Tl, Pb, Bi and Po, the cohesive energy is too high.", "The states at the Fermi level are averaged over about 0.1 eV.", "A label such as Hf1 counts that element's sites, in the structure's order.", "Our list of phases has no other structure of this formula, so none was compared."], "structure": {"origin_choice": 2, "cell": {"a": 5.267, "b": 10.488, "c": 7.526}, "sites": [["Hf", "2a", 0.25, 0.25, 0.1142], ["Hf", "4e", 0.25, 0.5019, 0.8885], ["Ti", "2b", 0.25, 0.75, 0.0996], ["Bi", "2a", 0.25, 0.25, 0.7062], ["Bi", "2b", 0.25, 0.75, 0.6959], ["Bi", "4e", 0.25, 0.5088, 0.2993]], "relaxed_in": "r²SCAN+rVV10", "before_relaxation": {"source": "a calculated one from the Alexandria database", "space_group": "Pmmn", "origin_choice": 2, "cell": {"a": 5.255, "b": 10.475, "c": 7.953}, "sites": [["Hf", "2a", 0.25, 0.25, 0.1054], ["Hf", "4e", 0.25, 0.5021, 0.8976], ["Ti", "2b", 0.25, 0.75, 0.0884], ["Bi", "2a", 0.25, 0.25, 0.7134], ["Bi", "2b", 0.25, 0.75, 0.6997], ["Bi", "4e", 0.25, 0.5096, 0.2935]]}}, "values": {"formation_energy_eV_per_atom": -0.232, "energy_above_hull_meV_per_atom": 48, "cohesive_energy_eV_per_atom": 4.63, "band_gap_eV": 0.0, "states_at_fermi_level_per_eV_per_atom": 0.62, "unenhanced_sommerfeld_coefficient_mJ_per_K2_per_mol_of_atoms": 1.45, "density_g_per_cm3": 11.34, "volume_Å3_per_atom": 25.98, "magnetic_order": "none", "formation_energy_with_spin_orbit_eV_per_atom": -0.232, "band_gap_with_spin_orbit_eV": 0.0, "states_at_fermi_level_with_spin_orbit_per_eV_per_atom": 0.57, "dimensions_of_bonding": 2, "is_polar": false, "nearest_neighbours_Å": {"Ti–Bi": 2.94, "Hf–Bi": 2.98}, "neighbours": {"Hf1": "5 Bi (2 at 3.00, 2 at 3.05 and 1 at 3.07 Å), 2 Ti at 3.09 Å and 6 Hf (2 at 3.14 and 4 at 3.70 Å)", "Hf2": "5 Bi (2 at 2.98, 2 at 2.99 and 1 at 3.09 Å), 1 Ti at 3.05 Å and 5 Hf (2 at 3.12, 1 at 3.14 and 2 at 3.70 Å)", "Ti": "5 Bi (2 at 2.94, 2 at 3.01 and 1 at 3.04 Å) and 4 Hf (2 at 3.05 and 2 at 3.09 Å)", "Bi1": "3 Hf (2 at 2.98 and 1 at 3.07 Å) and 2 Ti at 3.01 Å", "Bi2": "4 Hf (2 at 2.98 and 2 at 3.00 Å) and 1 Ti at 3.04 Å", "Bi3": "1 Ti at 2.94 Å and 4 Hf (2 at 2.99, 1 at 3.05 and 1 at 3.09 Å)"}, "shortest_distances_of_other_pairs_Å": {"Bi–Bi": 3.65}, "lowest_mixture_of_other_formulas": [{"formula": "HfBi", "space_group": "Cmcm", "share_of_atoms": 0.75, "formation_energy_eV_per_atom": -0.286, "structure_is_from": "the Materials Project"}, {"formula": "Ti8Bi9", "space_group": "P4/nmm", "share_of_atoms": 0.164, "formation_energy_eV_per_atom": -0.258, "structure_is_from": "the Materials Project"}, {"formula": "Ti5Bi4", "space_group": "I4/m", "share_of_atoms": 0.086, "formation_energy_eV_per_atom": -0.269, "structure_is_from": "Alexandria"}], "energy_above_that_mixture_meV_per_atom": 48}, "notes_on_the_results": {"notes": ["DFT reaches this structure both by itself and after a learned potential has taken the relaxation's first steps. No distortion of lower symmetry was looked for, except any that an order of spins or orbitals brings, so the crystal may be unstable against one.", "The values with spin–orbit coupling rest on a further run, with no atom moved. All the others leave it out. The coupling's change in the states at the Fermi level is only rough, above all near a band's edge, since its tetrahedra aren't corrected for the bands' curvature.", "The strongest bonds, judged by their lengths, form layers, and the shortest contact between those is Bi–Bi at 3.91 Å.", "The formation energy is relative to hcp Hf, ω-Ti (lower in r²SCAN+rVV10 than its usual form) and rhombohedral Bi.", "No lower state came from starting with parallel or opposed spins."]}, "run_times": {"relaxation_and_ground_state": ["The learned potential PET-MAD, first guess at the structure, which DFT may not use (16 atoms): 13 s on 4 vCPUs (AMD EPYC).", "r²SCAN+rVV10 single point, 3 runs (16 atoms): from 13 s (24 k-points, spin-polarised) to 97 s (36 k-points, spin-polarised) on 4 vCPUs, summing to 2.6 min.", "r²SCAN+rVV10 single point, 9 runs (light settings): from 10 s (16 atoms, 96 k-points) to 82 s (32 atoms, 48 k-points, spin-polarised) on 16 vCPUs (Intel Xeon), summing to 7.2 min.", "r²SCAN+rVV10 relaxation, 5 runs (16 atoms): from 11 s (36 k-points, 5 steps) to 55 s (108 k-points, 8 steps) on 16 vCPUs (Intel Xeon), summing to 2.6 min.", "r²SCAN+rVV10 single point with band energies (16 atoms, 108 k-points, bands at 126 k-points): 43 s on 16 vCPUs (Intel Xeon).", "r²SCAN+rVV10 single point with density of states (16 atoms, 64 k-points, 512-point k-mesh for the density of states): 35 s on 16 vCPUs (Intel Xeon).", "r²SCAN+rVV10+SOC single point with density of states (16 atoms, 64 k-points, 512-point k-mesh for the density of states): 85 s on 16 vCPUs (AMD EPYC).", "Together these used 3.5 vCPU-hours."]}}